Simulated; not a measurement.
{"formula": "C14H24N6Rb2", "space_group": "P-1", "property": "band gap", "method": {"name": "HSE06, without phonons or spin–orbit coupling, but for the values that name the coupling", "program": "dft", "known_error": "In our tests on 150 semiconductors to which it gave 1 to 4 eV, HSE06 missed the measured gap by 0.3 eV on average, and was up to about 1 eV too narrow in ionic ones."}, "notes": ["HSE06's band edges were sought on its k-mesh, at points where the ground state's bands lie at or near their edges, and where its own levels pointed to a narrower gap. So a place that symmetry doesn't fix is usually taken from those bands, and is only rough.", "Coordinates of k are in the reciprocal axes of the conventional cell."], "values": {"band_gap_eV": 1.36, "gap_type": "indirect, but nearly direct", "valence_top_at": "zone-boundary point k = (0, 0, 0.5)", "conduction_bottom_at": "near k = (0.17, 0, 0.17)", "least_direct_gap_eV": 1.37, "least_direct_gap_at": "zone-boundary point k = (0, 0, 0.5)", "band_gap_with_spin_orbit_eV": 1.36}, "structure": {"cell": {"a": 6.09, "b": 7.524, "c": 9.383, "alpha": 97.3, "beta": 98.8, "gamma": 104.29}, "sites": [["Rb", "2i", 0.0435, 0.2368, 0.0239], ["C", "2i", 0.1657, 0.5042, 0.7341], ["C", "2i", 0.1897, 0.9862, 0.3473], ["C", "2i", 0.2515, 0.4164, 0.6242], ["C", "2i", 0.3951, 0.1124, 0.3034], ["C", "2i", 0.4406, 0.5975, 0.1852], ["C", "2i", 0.4556, 0.4863, 0.9253], ["C", "2i", 0.4624, 0.3705, 0.6694], ["N", "2i", 0.0323, -0.002, 0.7298], ["N", "2i", 0.2546, 0.544, 0.8768], ["N", "2i", 0.4112, 0.0558, 0.1503], ["H", "2i", 0.0077, 0.5463, 0.7024], ["H", "2i", 0.0639, 0.8803, 0.6813], ["H", "2i", 0.1603, 0.105, 0.7129], ["H", "2i", 0.1693, 0.3962, 0.5105], ["H", "2i", 0.2082, 0.018, 0.4668], ["H", "2i", 0.1926, 0.8409, 0.3212], ["H", "2i", 0.2786, 0.6296, 0.1509], ["H", "2i", 0.3813, 0.2559, 0.3169], ["H", "2i", 0.4709, 0.9404, 0.1432], ["H", "2i", 0.4485, 0.8848, 0.6191], ["H", "2i", 0.4516, 0.6858, 0.4115], ["H", "2i", 0.4661, 0.8418, 0.8771]], "relaxed_in": "r²SCAN+rVV10", "starting_structure": "a measured one from the Crystallography Open Database"}, "ground_state": {"method": "r²SCAN+rVV10", "program": "dft", "energy_above_hull_meV_per_atom": 134, "band_gap_eV": 0.76, "magnetic_order": "none"}, "notes_on_the_results": {"notes": ["At their nearest, the two edges' k-points lie 0.26 Å⁻¹ apart.", "Spin–orbit coupling doesn't change the gap in r²SCAN on this structure, and so is taken not to change HSE06's.", "The remaining notes are on the crystal's structure and ground state.", "Its volume ends 5% smaller than in the measured structure from which it began. The calculation leaves out thermal and zero-point expansion."]}, "run_times": {"this_property": ["HSE06 single point with band energies (46 atoms, 48 k-points, bands at 1 k-point): 33 s on 32 vCPUs (AMD EPYC).", "r²SCAN single point, 2 runs (46 atoms): 6 s (24 k-points) and 17 s (112 k-points) on 16 vCPUs (AMD EPYC).", "r²SCAN single point with band energies, 3 runs (46 atoms, 60 k-points): from 9 s (bands at 15 k-points) to 20 s (bands at 215 k-points) on 16 vCPUs (AMD EPYC), summing to 42 s.", "r²SCAN+SOC single point with band energies (46 atoms, 48 k-points, with a search for the band edges over many further k-points): 32 s on 16 vCPUs (AMD EPYC).", "Together these used 43 vCPU-minutes.", "Of these, the runs added for a study of the band edges with spin–orbit coupling (methods run: r²SCAN, r²SCAN+SOC) used 26 vCPU-minutes.", "A calculation may also rest on runs that weren't added for it."]}}